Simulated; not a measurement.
{"formula": "MgRuTaO6", "space_group": "P4_2nm", "property": "magnetic ordering temperature, exchange couplings and magnons", "method": {"name": "r²SCAN linear response, with a classical Monte Carlo", "program": "The DFT code and UppASD 6.0.2", "known_error": "On insulators it came within a fifth of the measured ordering temperature for 10 of 16 in our first test, but within a quarter for only 3 of 11 in a second, where it gave 0.5 to 5 times the measured one."}, "notes": ["The spins are turned slightly, with all the electrons free to relax, and the energy is mapped on E = −Σ J e·e over pairs of unit vectors, so a positive J favours parallel spins.", "The magnons are from linear spin-wave theory without anisotropy.", "The response is on a k-mesh of 75 points, with 372 empty bands and a smearing of 0.05 eV.", "Moments on 4d and 5d elements, here Ru, often shrink when they're turned far, which this model leaves out. Of the insulators on which we first tested this response against measurement, only one had such spins.", "The Curie–Weiss temperature is much rougher than an ordering temperature, and can have the wrong sign where couplings compete.", "A coupling's neighbours are the number of such pairs that an atom of its first site has, on average.", "With the same couplings, quantum spins S would have mean-field and Curie–Weiss temperatures (S + 1)/S times as large as these classical ones.", "An element's sites are numbered as they come in the structure.", "The values leave out spin–orbit coupling.", "The remaining notes are on the crystal's structure and ground state.", "The magnetic orders were compared without spin–orbit coupling, which is strong on Ru, and can change which is lowest.", "r²SCAN can choose the wrong magnetic order, or give one to a crystal that really has none."], "caution": "Some of these results are doubtful; see the notes after them.", "structure": {"cell": {"a": 4.679, "c": 9.084}, "sites": [["Mg", "2a", 0, 0, 0], ["Ru", "2a", 0, 0, 0.331], ["Ta", "2a", 0, 0, 0.6683], ["O", "4c", 0.1886, 0.1886, 0.4959], ["O", "4c", 0.199, 0.199, 0.1752], ["O", "4c", 0.2049, 0.2049, 0.8234]], "relaxed_in": "r²SCAN", "starting_structure": "a calculated one from the Alexandria database"}, "values": {"neel_temperature_K": 115, "mean_field_temperature_K": 156, "curie_weiss_temperature_K": -147, "model_keeps_the_order": true, "magnon_bandwidth_meV": 30, "fastest_magnon_speed_km_per_s": 12, "mean_spins_with_what_they_induce_μB": {"Ru": 2.88}, "chief_couplings": [{"pair": "Ru–Ru", "distance_Å": 4.68, "neighbours": 4, "spins": "opposed", "J_meV": -7.86}, {"pair": "Ru–Ru", "distance_Å": 5.62, "neighbours": 4, "spins": "opposed", "J_meV": -1.74}, {"pair": "Ru–Ru", "distance_Å": 5.62, "neighbours": 4, "spins": "parallel", "J_meV": 1.15}, {"pair": "Ru–Ru", "distance_Å": 6.62, "neighbours": 2, "spins": "parallel", "J_meV": -1.12}, {"pair": "Ru–Ru", "distance_Å": 6.62, "neighbours": 2, "spins": "parallel", "J_meV": -0.52}]}, "ground_state": {"method": "r²SCAN", "program": "dft", "energy_above_hull_meV_per_atom": 35, "magnetic_order": "antiferromagnetic"}, "notes_on_the_results": {"notes": ["In this calculation it is an insulator. The moments on O1 (0.12 μB) and O2 (0.10 μB) count as induced, and not as spins.", "All of one atom's couplings add up to: Ru +40.4 meV. In such a sum each counts as positive where it favours this order. The model fades them out between 7 and 14 Å, and each sum is of the faded ones, though the chief couplings are given whole. In the model, parallel spins lie 39 meV per spin above this order, with the structure held.", "In the model this order is stable against every small turn, so no spiral, canting or other order lies lower.", "In our tests this response put near neighbours' couplings up to about 4 meV too far in favour of the order that it started from. With couplings as weak as these, that can decide whether the order is stable, and raise its temperature and its magnons' energies and speeds.", "The remaining notes are on the crystal's structure and ground state.", "Without a U, the gap in r²SCAN of a compound with moments on an open d shell can be several times too narrow."]}, "run_times": {"this_property": ["r²SCAN single point (36 atoms, 32 k-points, spin-polarised, light settings): 20 s on 4 vCPUs (AMD EPYC).", "r²SCAN single point with exchange couplings (36 atoms, 75 k-points, spin-polarised): 8.3 min on 16 vCPUs (AMD EPYC).", "UppASD, classical Heisenberg Monte Carlo temperature scan with the model's ground state and spin waves (4 spins and 228 couplings per cell, supercells of some thousands of spins): 21 s on 16 vCPUs (AMD EPYC).", "Together these used 2.3 vCPU-hours."]}}